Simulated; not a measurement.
{"formula": "Tl2Ba3SrCu2HgO10", "space_group": "I4mm", "property": "electric field gradients and quadrupole couplings", "method": {"name": "r²SCAN+U (U = 3 eV on Cu)", "program": "dft", "known_error": "These runs use the DFT code's usual PAW data, as the ground state did."}, "notes": ["The gradients are for atoms at rest. Vzz is the tensor's principal value of largest size. A coupling is the size of eQVzz/h, for the isotope's tabulated quadrupole moment Q (Stone, IAEA, INDC(NDS)-0833, 2021). A site's number counts its element's sites in the structure's order.", "Spin–orbit coupling is left out, which can move the gradients at and beside Tl and Hg. In our tests it moved some heavy elements' by next to nothing, and Bi's in Bi₂Se₃ by over half.", "We haven't compared a gradient at Tl1, Tl2 and Hg with measurement, so the known error doesn't cover it.", "The gradients are those of the magnetic state, whose order, uneven filling of the orbitals or slight distortion can give a site a gradient or an asymmetry that the structure's symmetry forbids. Where it makes a site's atoms differ, the largest is given. An NQR line leaves out the hyperfine field of that order, which would split it.", "The remaining notes are on the crystal's structure and ground state.", "In our tests on ten oxides and oxychlorides of divalent Cu, the gap in r²SCAN with a U missed measured ones by 0.4 eV on average, and was from 1.0 too narrow to 0.4 too wide.", "r²SCAN+U can choose the wrong magnetic order, or give one to a crystal that really has none.", "Where Cu is beyond divalent, the gap and the moments can be false: r²SCAN with a U gave both to LaCuO₃, whose films are paramagnetic metals (Wang et al., arXiv:2504.07369, 2025)."], "caution": "The crystal's structure or ground state is in some doubt; see the notes after the results.", "structure": {"cell": {"a": 3.864, "c": 42.299}, "sites": [["Tl", "2a", 0, 0, 0], ["Tl", "2a", 0, 0, 0.4471], ["Ba", "2a", 0, 0, 0.568], ["Ba", "2a", 0, 0, 0.6575], ["Ba", "2a", 0, 0, 0.7967], ["Sr", "2a", 0, 0, 0.8815], ["Cu", "2a", 0, 0, 0.1128], ["Cu", "2a", 0, 0, 0.3427], ["Hg", "2a", 0, 0, 0.2271], ["O", "2a", 0, 0, 0.0469], ["O", "2a", 0, 0, 0.1804], ["O", "2a", 0, 0, 0.2738], ["O", "2a", 0, 0, 0.4001], ["O", "2a", 0, 0, 0.4953], ["O", "2a", 0, 0, 0.9517], ["O", "4b", 0, 0.5, 0.1129], ["O", "4b", 0, 0.5, 0.3419]], "relaxed_in": "r²SCAN+U (U = 3 eV on Cu)", "starting_structure": "a calculated one from the Materials Project"}, "values": {"sites": {"Tl1": {"Vzz_1e21_V_per_m2": -80.2, "asymmetry": 0.0}, "Tl2": {"Vzz_1e21_V_per_m2": -80.7, "asymmetry": 0.0}, "Ba1": {"Vzz_1e21_V_per_m2": -1.8, "asymmetry": 0.0, "isotope": "137Ba", "quadrupole_coupling_size_MHz": 10.3, "highest_NQR_line_MHz": 5.13}, "Ba2": {"Vzz_1e21_V_per_m2": 4.1, "asymmetry": 0.0, "isotope": "137Ba", "quadrupole_coupling_size_MHz": 23.4, "highest_NQR_line_MHz": 11.7}, "Ba3": {"Vzz_1e21_V_per_m2": 4.32, "asymmetry": 0.0, "isotope": "137Ba", "quadrupole_coupling_size_MHz": 24.7, "highest_NQR_line_MHz": 12.3}, "Sr": {"Vzz_1e21_V_per_m2": 1.16, "asymmetry": 0.0, "isotope": "87Sr", "quadrupole_coupling_size_MHz": 8.56, "highest_NQR_line_MHz": 1.43}, "Cu1": {"Vzz_1e21_V_per_m2": -4.29, "asymmetry": 0.0, "isotope": "63Cu", "quadrupole_coupling_size_MHz": 22.8, "highest_NQR_line_MHz": 11.4}, "Cu2": {"Vzz_1e21_V_per_m2": -5.92, "asymmetry": 0.0, "isotope": "63Cu", "quadrupole_coupling_size_MHz": 31.5, "highest_NQR_line_MHz": 15.8}, "Hg": {"Vzz_1e21_V_per_m2": -79.0, "asymmetry": 0.0, "Vzz_axis": "along c (towards a neighbouring O)", "isotope": "201Hg", "quadrupole_coupling_size_MHz": 739, "highest_NQR_line_MHz": 370}, "O1": {"Vzz_1e21_V_per_m2": 17.3, "asymmetry": 0.0, "isotope": "17O", "quadrupole_coupling_size_MHz": 10.7, "highest_NQR_line_MHz": 3.22}, "O2": {"Vzz_1e21_V_per_m2": 14.3, "asymmetry": 0.0, "isotope": "17O", "quadrupole_coupling_size_MHz": 8.85, "highest_NQR_line_MHz": 2.66}, "O3": {"Vzz_1e21_V_per_m2": 14.1, "asymmetry": 0.0, "isotope": "17O", "quadrupole_coupling_size_MHz": 8.75, "highest_NQR_line_MHz": 2.63}, "O4": {"Vzz_1e21_V_per_m2": 17.1, "asymmetry": 0.0, "isotope": "17O", "quadrupole_coupling_size_MHz": 10.6, "highest_NQR_line_MHz": 3.18}, "O5": {"Vzz_1e21_V_per_m2": 10.6, "asymmetry": 0.0, "isotope": "17O", "quadrupole_coupling_size_MHz": 6.54, "highest_NQR_line_MHz": 1.96}, "O6": {"Vzz_1e21_V_per_m2": 11.2, "asymmetry": 0.0, "isotope": "17O", "quadrupole_coupling_size_MHz": 6.93, "highest_NQR_line_MHz": 2.08}, "O7": {"Vzz_1e21_V_per_m2": 10.8, "asymmetry": 0.51, "isotope": "17O", "quadrupole_coupling_size_MHz": 6.68, "highest_NQR_line_MHz": 1.92}, "O8": {"Vzz_1e21_V_per_m2": 10.3, "asymmetry": 0.45, "isotope": "17O", "quadrupole_coupling_size_MHz": 6.38, "highest_NQR_line_MHz": 1.85}}}, "ground_state": {"method": "r²SCAN+U", "program": "dft", "energy_above_hull_meV_per_atom": 11, "magnetic_order": "antiferromagnetic"}, "notes_on_the_results": {"notes": ["The remaining notes are on the crystal's structure and ground state.", "The electrons with a U may settle in several states, and this is the lowest that a search found in this cell.", "The ground state's band edges weren't searched for again with spin–orbit coupling, so its gap with that may be too wide."]}, "run_times": {"this_property": ["r²SCAN+U single point with electric field gradients (38 atoms, 77 k-points, spin-polarised): 1.8 min on 16 vCPUs (Intel Xeon)."]}}